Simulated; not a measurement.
{"formula": "CaMgGe", "space_group": "Pnma", "property": "self-trapping of a carrier as a small polaron", "of": {"carrier": "electron"}, "method": {"name": "r²SCAN supercell at one k-point, searched from several distortions in PBEsol, with the carrier's self-interaction avoided by taking its energy from an orbital of the distorted, neutral cell and its forces from a run with a twentieth of it", "program": "VASP 6.6.1, with our DFT code for the permittivities", "known_error": "In 34 cases in oxides and halides, of which only three were free holes, it agreed with measurement on whether a carrier traps itself."}, "notes": ["A starting distortion around a single atom was calculated for Ca and Mg, and for no other element."], "caution": "The crystal's structure or ground state is in some doubt; see the notes after the results.", "structure": {"cell": {"a": 7.5, "b": 4.439, "c": 8.33}, "sites": [["Ca", "4c", 0.0197, 0.25, 0.1805], ["Mg", "4c", 0.1428, 0.25, 0.5634], ["Ge", "4c", 0.2691, 0.25, 0.8856]], "relaxed_in": "r²SCAN", "starting_structure": "a calculated one from the Materials Project"}, "values": {"trapping_energy_eV": 0.0}, "ground_state": {"method": "r²SCAN", "program": "our DFT code", "energy_above_hull_meV_per_atom": 0, "magnetic_order": "none"}, "notes_on_the_results": {"notes": ["The supercell has 48 atoms, and its images lie 11.2 Å apart. In that cell, at one mean-value k-point, away from Γ, VASP relaxed three starting distortions with PBEsol, in which none bound the electron, and then the likeliest of them with r²SCAN. In r²SCAN, at that k-point, the undistorted cell's lowest empty orbital is 61% on Ca, 23% on Mg and 16% on Ge, counting only what lies within spheres about the atoms, which would miss much of it if it is s-like.", "No self-trapped electron was found. From the likeliest starting structure it spread too far to count as localised in both functionals, even when the forces that it exerts on the atoms were artificially increased. So the trapping energy is given as 0. A large polaron, wider than the cell, isn't ruled out.", "The remaining notes are on the crystal's structure and ground state.", "Learned potentials relaxed some other structures of this formula and put them higher, and DFT didn't calculate them, so one may still be lower.", "In r²SCAN, a gap as narrow as this crystal's is often half the real one, or less."]}, "run_times": {"this_property": ["Our DFT code, r²SCAN single point (12 atoms, 45 k-points): 7 s on 4 vCPUs (AMD EPYC).", "Our DFT code, r²SCAN DFPT permittivity and Born charges with their ground state (12 atoms, 45 k-points): 3.3 min on 16 vCPUs (AMD EPYC).", "Our DFT code, r²SCAN DFPT Γ-point phonons with their ground state (12 atoms, 45 k-points): 9.2 min on 16 vCPUs (AMD EPYC)."]}}